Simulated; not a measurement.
{"formula": "K3Mo10O30", "space_group": "C2/m", "property": "relaxed structure and ground state", "method": {"name": "PBE+D3", "program": "dft", "in_general": "The crystal is relaxed with density functional theory in a plane-wave PAW code, using PBE+D3, with spin. That is PBE, a GGA functional, with the D3(BJ) correction for dispersion forces. DFT starts from a learned potential's guess (PET-MAD or PET-OMat) where that lies near the starting structure, and from the starting structure too where the guess goes far. A few collinear magnetic orders are tried wherever a moment survives, and the relaxation keeps the starting symmetry unless such an order lowers it. All this is at 0 K, for perfectly ordered crystals, without zero-point energy, spin–orbit coupling or a Hubbard U."}, "structure": {"cell": {"a": 18.513, "b": 7.554, "c": 10.04, "beta": 118.65}, "sites": [["K", "2a", 0, 0, 0], ["K", "4i", 0.3158, 0, 0.7783], ["Mo", "4i", 0.2743, 0, 0.3276], ["Mo", "8j", 0.0791, 0.2452, 0.4556], ["Mo", "8j", 0.1381, 0.2508, 0.8466], ["O", "4e", 0.25, 0.25, 0], ["O", "4i", 0.0801, 0, 0.4871], ["O", "4i", 0.1418, 0, 0.8311], ["O", "4i", 0.1812, 0, 0.1658], ["O", "4i", 0.2514, 0, 0.4744], ["O", "4i", 0.3449, 0, 0.1887], ["O", "4i", 0.4141, 0, 0.5099], ["O", "8j", 0.0378, 0.2524, 0.6473], ["O", "8j", 0.0891, 0.2809, 0.9511], ["O", "8j", 0.0996, 0.2469, 0.3077], ["O", "8j", 0.1852, 0.2579, 0.6588]], "relaxed_in": "PBE+D3", "starting_structure": "a measured one from the Crystallography Open Database", "before_relaxation": {"space_group": "C2/m", "cell": {"a": 18.255, "b": 7.564, "c": 9.894, "beta": 117.6}, "sites": [["K", "2a", 0, 0, 0], ["K", "4i", 0.3118, 0, 0.7803], ["Mo", "4i", 0.2741, 0, 0.3264], ["Mo", "8j", 0.0795, 0.2446, 0.4572], ["Mo", "8j", 0.1385, 0.2501, 0.8463], ["O", "4e", 0.25, 0.25, 0], ["O", "4i", 0.0801, 0, 0.4891], ["O", "4i", 0.1412, 0, 0.8305], ["O", "4i", 0.1809, 0, 0.1633], ["O", "4i", 0.2502, 0, 0.474], ["O", "4i", 0.3437, 0, 0.187], ["O", "4i", 0.4109, 0, 0.5067], ["O", "8j", 0.0379, 0.254, 0.6459], ["O", "8j", 0.0884, 0.2821, 0.9508], ["O", "8j", 0.1014, 0.2444, 0.3085], ["O", "8j", 0.1853, 0.2578, 0.661]]}}, "values": {"volume_Å3_per_atom": 14.33, "density_g_per_cm3": 4.2, "formation_energy_eV_per_atom": -2.003, "band_gap_eV": 0.0, "magnetic_order": "none"}, "measured": ["Measured at an unlisted temperature: a = 18.255 Å, b = 7.564 Å, c = 9.894 Å and β = 117.60° (Zeitschrift für Kristallographie 149, 127, 1979; COD 8103530). The relaxed volume is 1.8% larger. In the measured cell, the relaxed fractional coordinates put every atom within 0.09 Å of its measured place."], "notes_on_the_results": {"notes": ["Relaxed K₃Mo₁₀O₃₀: space group C2/m, 43 atoms in the primitive cell, 14.33 Å³ per atom, 4.20 g/cm³", "Neighbours: K1 has 10 O (4 at 2.87, 2 at 2.94 and 4 at 3.31 Å) [2 more O at 3.75 Å]. K2 has 7 O at 2.69 to 2.94 Å [3 more O at 3.51 to 3.55 Å]. Mo1 has 6 O (2 at 1.71 to 1.72, 2 at 1.96 and 2 at 2.32 to 2.35 Å, the nearest two 105° apart) [MoO₆ octahedron, uneven bonds, angles 73 to 105°]. Mo2 and Mo3 have 6 O (5 at 1.70 to 2.05 and 1 at 2.39 to 2.43 Å) [MoO₆ octahedron, uneven bonds, angles 72 to 111°]. O1, O2 and O3 have 2 Mo at 1.88 to 1.90 Å (161 to 180° apart). O4 and O5 have 1 Mo at 1.71 to 1.72 Å and 1 K at 2.69 to 2.94 Å. O6, O7 and O8 have 3 Mo (2 at 1.90 to 1.97 and 1 at 2.32 to 2.39 Å, the nearest two 145 to 162° apart). O9 has 1 Mo at 1.70 Å and 2 K at 2.87 and 2.94 Å. O10 has 1 Mo at 1.70 Å and 2 K at 2.86 and 3.31 Å. O11 has 3 Mo (1 at 1.96, 1 at 2.05 and 1 at 2.43 Å, the nearest two 105° apart) and 1 K at 2.88 Å. The shortest Mo–Mo distance is 3.19 Å and K–Mo 3.92 Å.", "Formation energy: −2.003 eV per atom, from bcc K (space group Im-3m), bcc Mo (space group Im-3m) and O₂ molecules.", "Magnetism: no moments. No lower state came from starting with parallel or opposed spins.", "Band gap (PBE+D3): none, so it is a metal. Its Fermi level lies about 1.2 eV above a gap of about 0.7 eV, with 3 electrons between them for every 43 atoms. The density of states at the Fermi level, averaged over about 0.1 eV, is 0.09 per eV per atom."]}, "run_times": {"this_calculation": ["The learned potential PET-MAD, first guess at the structure, which DFT may not use (43 atoms): 21 s on 4 vCPUs (AMD EPYC).", "PBE+D3 single point, 14 runs: from 10 s (43 atoms, 36 k-points, light settings) to 2.2 min (43 atoms, 36 k-points, spin-polarised, light settings) on 16 vCPUs, summing to 8.9 min.", "PBE+D3 relaxation (43 atoms, 72 k-points, 7 steps): 37 s on 16 vCPUs (Intel Xeon).", "PBE+D3 single point with band energies (43 atoms, 100 k-points, bands at 112 k-points): 56 s on 16 vCPUs (AMD EPYC).", "s-dftd3, D3 dispersion energies at several volumes (43 atoms): 1 s on 4 vCPUs (AMD EPYC).", "Together these used 2.8 vCPU-hours."]}}